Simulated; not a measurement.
{"subject": "InGaZnO₄ with Mn on 11.1% of the Ga sites (1.4×10²¹ cm⁻³)", "series": ["Dopants on 11.1% of the Ga sites of InGaZnO₄ (1.4×10²¹ cm⁻³)", "Mn on Ga in InGaZnO₄"], "host": {"name": "InGaZnO₄", "space_group": "R3m", "conventional_vectors_ang": {"a": [-1.655, 2.867, 0.0], "b": [3.311, 0.0, 0.0], "c": [0.0, 0.0, -25.765]}, "about": "Its lattice was relaxed beforehand in our DFT code, with r²SCAN. It's a crystal with its Ga and Zn in separate layers. Real IGZO has those mixed, and in transistors is mostly amorphous.", "conduction_edge_at": "Γ", "valence_edge_at": "0.33 of the way from Γ to Z"}, "cell": {"about": "One neutral dopant in a periodic cell with the undoped lattice, so the dopants form an ordered array, all of them substitutional, with no pairs, clusters or compensating defects. It doesn't show whether so much can be dissolved, or how much of it would be active in a real sample. In particular, one neutral dopant can't form a negative DX centre by taking another's electron.", "formula": "Zn9In9Ga8O36Mn", "nearest_dopants_apart_ang": 9.9, "vectors_ang": [[-4.966, 8.601, 0.0], [9.932, 0.0, 0.0], [4.966, -0.956, -8.588]]}, "structure": {"method": "r²SCAN in VASP 6.6.1 (our patched build), on a k-mesh of 3×3×3, through Γ, with our own optimiser. PBEsol first relaxed 7 starts with no symmetry in a cell of 63 atoms: the dopant on its site, with its neighbours moved out or in, with a bond broken in either of two ways, and shaken. r²SCAN then relaxed the lowest few there, each with the symmetry that it nearly had, and the best once more with no symmetry and a bond stretched. That search was repeated in a cell of 28 atoms, where free electrons cost more, and its best form, if new, was tried too. A form with less symmetry is taken only if it's lower by about 0.03 eV. In r²SCAN, a dopant whose valence differs from the replaced atom's began with a moment, and unless one is given lost it, or was lower without it. A hybrid's own relaxation, which wasn't run, might trap a carrier that this leaves free.", "known_error": "The search can miss a lower form for a dopant with two or more spare electrons. ", "site": "Ga site, beside 5 O", "point_group": "m", "dopant's_move_ang": 0.0, "bonds_ang": ["O 1.907", "O 1.917", "O 1.966", "O 1.966", "O 1.966"], "moment_bohr_magnetons": 4.0, "the_replaced_atom's_bonds_ang": ["O 1.911", "O 1.911", "O 1.911", "O 1.954", "O 1.971"], "atoms_near_the_dopant_ang": ["Mn 0.000 0.000 0.000", "O 0.000 -0.001 1.907", "O 0.000 0.000 -1.917", "O -1.703 0.982 -0.019", "O 1.703 0.982 -0.019", "O 0.000 -1.966 -0.020", "Zn 0.000 -1.929 -2.514", "Zn -1.669 0.963 -2.517", "Zn 1.669 0.963 -2.517", "Ga 3.318 0.000 0.004", "Ga -3.318 0.000 0.004", "Ga -1.660 2.872 0.005", "Ga 1.660 2.872 0.005", "Ga 1.659 -2.873 0.003", "Ga -1.660 -2.873 0.003", "In 0.000 -1.921 3.007", "In -1.663 0.958 3.019", "In 1.662 0.958 3.019", "O 3.312 -1.910 -0.010", "O -3.312 -1.910 -0.010", "O 0.000 3.824 -0.004", "O -1.658 2.870 1.965", "O 1.658 2.870 1.965", "O 3.316 -0.004 1.965", "O -3.316 -0.004 1.965", "O 1.663 -2.872 1.961", "O -1.663 -2.872 1.961", "O -1.650 2.874 -1.973", "O 1.650 2.874 -1.973", "O 3.317 -0.007 -1.976", "O -3.317 -0.007 -1.976", "O 1.668 -2.867 -1.977", "O -1.668 -2.867 -1.977"], "notes": ["This cell's shape keeps only a mirror of the crystal's symmetry."]}, "lattice_strain": {"method": "r²SCAN in VASP 6.6.1 (our patched build): the doped cell's stress, less the undoped cell's and corrected for the plane waves' cutoff and the forces left on its atoms, over the host's stiffness. This is the strain that would free the cell, to first order, averaged over the dopant's orientations. It includes the free carriers' own effect. The bands below are at the undoped lattice, and the gap's further change is the undoped host's under this strain, in r²SCAN.", "known_error": "Against measured lattices, for 17 dopants in Si, Ge, diamond, GaAs, GaSb and two oxides, the median error in the strain over the dopants' density was 0.25 Å³, or 9%, with every sign right, which passed our check. In those oxides, Nb's in SrTiO₃ was 1% too large, and Sn's in In₂O₃ 37% too small. It has no layered host.", "mean_linear_strain_percent": 0.033, "by_axis_percent": {"across c": 0.178, "along c": -0.258}, "linear_strain_over_the_dopants'_density_ang3": 0.24, "gap's_further_change_eV": 0.004}, "bands": {"method": "Each method is a self-consistent run in VASP 6.6.1 (our patched build) on the structure above, with a Gaussian smearing of 0.08 eV and no spin–orbit coupling. Our own script unfolds its orbitals by projecting them on the host's Bloch states. A doped cell's band edge is where most of the weight of the host's edge state has gone, so the dopant's own states may lie in the gap beyond it. Where the dopant splits degenerate states, an edge or valley is the mean of those that fold onto one k-point of the cell. Changes are from the same cell with no dopant, and an edge's own shift is against the mean potential at the cores of the host's atoms beyond the dopant's neighbours. A share on an atom is that of the weight within all the atoms' spheres. Carriers count as free where over half of their orbital (or 35%, if that gives a whole number of them) lies on the host's few states nearest the edge, or nearly all on its nearest dozen, and the edge itself holds some. Two filled orbitals that share one such state evenly count as one. The plane waves reach 430 eV, with the PAW files Ga_d_GW, In_d_GW, Mn_pv, O_GW and Zn_GW. The array folds host states near the conduction edge onto each other, and the dopant's self-consistent potential mixes them. The scattering potential is the root-mean-square matrix element between those that first become nearly level, about 1.51 eV from the edge and 0.73 Å⁻¹ apart, times the cell's volume. Where a second band is nearly level at the same wavevector, the mean includes the element with it too, which may be zero by symmetry. In the Born approximation the rate of scattering between them goes as its square. It isn't a mobility, and says nothing of scattering between other states. It's left out where the dopant mixes them strongly with further levels. Levels are from the doped cell's valence edge, and their ranges are over the k-points that were run. The dopant's own are the states with over a quarter of their weight on it, within the energies that were looked at. For these levels, an edge that isn't well defined is taken as the undoped cell's, aligned by the potential at the cores, or, in a cell with no free carriers or partly filled band, as its lowest empty level, if that is higher.", "known_error": "Which of a dopant's carriers are bound, and its own levels, weren't checked against measurements, and one dopant in a cell can't be a mixture of charge states. Mo on 6.25% of In₂O₃'s In sites has no free electrons here in HSE06, though measured Mo-doped films have 2 to 5×10²⁰ cm⁻³. In our tests on F in ZnO and Al in Si, a cutoff of 620 eV with finer grids moved the meta-GGAs' change of gap, Fermi level and mass by at most 1%. For Al in 54 atoms of Si, a finer k-mesh moved HSE06's by 3%, 1% and under 1%. The array's shape matters. For 147 dopants in two shapes of cell, scaled to one concentration, r²SCAN's change of gap differed by a median of 0.012 eV (28% of it), and for one in ten by over 0.04 eV, or more than its own size. ", "HSE06, a screened hybrid": {"k_mesh": "2×2×2, shifted off Γ", "spin": "It was started with a moment, and the array's moments are all parallel. An edge's level is the two spins' mean.", "outcome": "It gives no free carriers.", "moment_bohr_magnetons": {"cell": 4.0, "in_the_dopant's_sphere": 3.74, "in_its_neighbours'": 0.05}, "undoped_gap_eV": 2.995, "gap_change_eV": 0.079, "conduction_edge": {"shift_eV": 0.098, "weight_kept_percent": 98, "on_the_dopant_percent": 1.1, "minority_spin_over_majority_eV": 0.026}, "valence_edge": {"shift_eV": 0.019, "weight_kept_percent": 84, "on_the_dopant_percent": 4.0, "split_in_the_majority_spin_between": [{"shift_eV": -0.167, "weight_percent": 7}, {"shift_eV": 0.063, "weight_percent": 83}], "minority_spin_over_majority_eV": -0.088}, "gap_between_the_cell's_filled_and_empty_bands_at_the_k_points_run_eV": 3.014, "conduction_band_at_the_level_that_one_electron_for_each_dopant_would_reach": {"slope_over_the_undoped_band's": 0.98, "with_only_the_seven_nearest_put_down_to_the_array": 0.97, "with_the_array's_own_slowing": 0.96, "weight_kept_percent": 96, "on_the_dopant_percent": 1.9, "mostly_in_its_shell": "d", "on_the_replaced_atom_when_undoped_percent": 1.8}, "scattering_potential_for_electrons_eV_ang3": 49.0, "dopant's_own_levels": [{"shell": "d", "lies": "in the conduction band", "spin": "majority", "mean_eV": 3.8, "range_eV": [3.73, 3.88], "filled_percent": 0, "on_the_dopant_percent": 53}, {"shell": "d", "lies": "in the conduction band", "spin": "minority", "mean_eV": 5.7, "range_eV": [5.47, 5.96], "filled_percent": 0, "on_the_dopant_percent": 74}, {"shell": "d", "lies": "in the conduction band", "spin": "minority", "mean_eV": 6.29, "range_eV": [6.21, 6.37], "filled_percent": 0, "on_the_dopant_percent": 48}], "energies_looked_at_eV": [-1.1, 6.6], "notes": ["The cell's own gap is narrower than that between these edges, since other states lie between them."]}, "r²SCAN, a meta-GGA": {"k_mesh": "3×3×3, through Γ", "spin": "It was started with a moment, and the array's moments are all parallel. An edge's level is the two spins' mean.", "outcome": "It gives no free carriers.", "moment_bohr_magnetons": {"cell": 4.0, "in_the_dopant's_sphere": 3.66, "in_its_neighbours'": 0.09}, "undoped_gap_eV": 1.749, "conduction_edge": {"shift_eV": 0.101, "weight_kept_percent": 98, "on_the_dopant_percent": 1.3, "minority_spin_over_majority_eV": 0.031}, "valence_edge": {"note": "It isn't well defined, since the dopant spreads its weight over levels that lie well apart.", "split_in_the_majority_spin_between": [{"shift_eV": -0.303, "weight_percent": 10}, {"shift_eV": -0.001, "weight_percent": 61}, {"shift_eV": 0.217, "weight_percent": 25}]}, "gap_between_the_cell's_filled_and_empty_bands_at_the_k_points_run_eV": 1.612, "conduction_band_at_the_level_that_one_electron_for_each_dopant_would_reach": {"slope_over_the_undoped_band's": 0.97, "with_only_the_seven_nearest_put_down_to_the_array": 0.97, "with_the_array's_own_slowing": 0.95, "weight_kept_percent": 95, "on_the_dopant_percent": 2.5, "mostly_in_its_shell": "d", "on_the_replaced_atom_when_undoped_percent": 1.8}, "scattering_potential_for_electrons_eV_ang3": 52.0, "impurity_bands_in_the_gap": [{"spin": "majority", "mean_eV": 0.17, "range_eV": [0.1, 0.22], "filled_percent": 100, "on_the_dopant_percent": 51, "on_its_neighbours_percent": 24, "can_hold_electrons": 2}], "dopant's_own_levels": [{"shell": "d", "lies": "in the gap", "spin": "majority", "mean_eV": 0.17, "range_eV": [0.11, 0.22], "filled_percent": 100, "on_the_dopant_percent": 51}, {"shell": "d", "lies": "in the conduction band", "spin": "majority", "mean_eV": 2.43, "range_eV": [2.31, 2.46], "filled_percent": 0, "on_the_dopant_percent": 60}, {"shell": "d", "lies": "in the conduction band", "spin": "minority", "mean_eV": 4.02, "range_eV": [3.74, 4.69], "filled_percent": 0, "on_the_dopant_percent": 74}], "energies_looked_at_eV": [-1.2, 5.3]}, "TASK, a meta-GGA made for band gaps": {"k_mesh": "3×3×3, through Γ", "spin": "It was started with a moment, and the array's moments are all parallel. An edge's level is the two spins' mean.", "outcome": "It gives no free carriers.", "moment_bohr_magnetons": {"cell": 4.0, "in_the_dopant's_sphere": 3.84, "in_its_neighbours'": -0.08}, "undoped_gap_eV": 2.671, "gap_change_eV": 0.08, "conduction_edge": {"shift_eV": 0.112, "weight_kept_percent": 97, "on_the_dopant_percent": 1.1, "minority_spin_over_majority_eV": 0.035}, "valence_edge": {"shift_eV": 0.032, "weight_kept_percent": 75, "on_the_dopant_percent": 7.8, "split_in_the_majority_spin_between": [{"shift_eV": -0.127, "weight_percent": 16}, {"shift_eV": 0.092, "weight_percent": 75}], "minority_spin_over_majority_eV": -0.12}, "gap_between_the_cell's_filled_and_empty_bands_at_the_k_points_run_eV": 1.926, "conduction_band_at_the_level_that_one_electron_for_each_dopant_would_reach": {"slope_over_the_undoped_band's": 0.97, "with_only_the_seven_nearest_put_down_to_the_array": 0.97, "with_the_array's_own_slowing": 0.95, "weight_kept_percent": 96, "on_the_dopant_percent": 2.0, "mostly_in_its_shell": "d", "on_the_replaced_atom_when_undoped_percent": 2.1}, "scattering_potential_for_electrons_eV_ang3": 55.0, "impurity_bands_in_the_gap": [{"spin": "majority", "mean_eV": 2.04, "range_eV": [1.99, 2.07], "filled_percent": 0, "on_the_dopant_percent": 58, "on_its_neighbours_percent": 33, "can_hold_electrons": 1}], "dopant's_own_levels": [{"shell": "d", "lies": "in the valence band", "spin": "majority", "mean_eV": -0.09, "range_eV": [-0.2, 0.0], "filled_percent": 100, "on_the_dopant_percent": 34}, {"shell": "d", "lies": "in the gap", "spin": "majority", "mean_eV": 2.04, "range_eV": [1.99, 2.06], "filled_percent": 0, "on_the_dopant_percent": 58}, {"shell": "d", "lies": "in the conduction band", "spin": "minority", "mean_eV": 4.85, "range_eV": [4.53, 5.59], "filled_percent": 0, "on_the_dopant_percent": 76}], "energies_looked_at_eV": [-1.1, 6.3], "notes": ["The cell's own gap is narrower than that between these edges, since other states lie between them."]}, "LAK, a meta-GGA made for gaps and bonding": {"k_mesh": "3×3×3, through Γ", "spin": "It was started with a moment, and the array's moments are all parallel. An edge's level is the two spins' mean.", "outcome": "It gives no free carriers.", "moment_bohr_magnetons": {"cell": 4.0, "in_the_dopant's_sphere": 3.66, "in_its_neighbours'": 0.1}, "undoped_gap_eV": 1.981, "conduction_edge": {"shift_eV": 0.097, "weight_kept_percent": 97, "on_the_dopant_percent": 1.9, "minority_spin_over_majority_eV": 0.029}, "valence_edge": {"note": "It isn't well defined, since the dopant spreads its weight over levels that lie well apart.", "split_in_the_majority_spin_between": [{"shift_eV": -0.042, "weight_percent": 49}, {"shift_eV": 0.147, "weight_percent": 42}]}, "gap_between_the_cell's_filled_and_empty_bands_at_the_k_points_run_eV": 1.912, "conduction_band_at_the_level_that_one_electron_for_each_dopant_would_reach": {"slope_over_the_undoped_band's": 0.97, "with_only_the_seven_nearest_put_down_to_the_array": 0.97, "with_the_array's_own_slowing": 0.96, "weight_kept_percent": 96, "on_the_dopant_percent": 2.3, "mostly_in_its_shell": "d", "on_the_replaced_atom_when_undoped_percent": 1.9}, "scattering_potential_for_electrons_eV_ang3": 51.0, "impurity_bands_in_the_gap": [{"spin": "majority", "mean_eV": 0.09, "range_eV": [0.01, 0.15], "filled_percent": 100, "on_the_dopant_percent": 46, "on_its_neighbours_percent": 24, "can_hold_electrons": 2}], "dopant's_own_levels": [{"shell": "d", "lies": "in the gap", "spin": "majority", "mean_eV": 0.08, "range_eV": [-0.06, 0.15], "filled_percent": 100, "on_the_dopant_percent": 46}, {"shell": "d", "lies": "in the conduction band", "spin": "majority", "mean_eV": 2.5, "range_eV": [2.41, 2.53], "filled_percent": 0, "on_the_dopant_percent": 62}, {"shell": "d", "lies": "in the conduction band", "spin": "minority", "mean_eV": 4.29, "range_eV": [3.97, 5.5], "filled_percent": 0, "on_the_dopant_percent": 75}], "energies_looked_at_eV": [-1.2, 5.6]}, "agreement": "The methods agree on the number of free carriers. At the undoped lattice the gap widens in HSE06 and TASK."}, "run_times": ["PBEsol relaxation of a doped cell in VASP, 14 runs (28 to 63 atoms): 68 to 2,833 s each on 8 vCPUs (AMD EPYC, Intel Xeon).", "r²SCAN relaxation of a doped cell in VASP, 4 runs (28 to 63 atoms): 2,889 to 9,620 s each on 32 vCPUs (AMD EPYC, Intel Xeon).", "r²SCAN relaxation of a doped cell in VASP, 2 runs (28 atoms): 905 to 1,098 s each on 16 vCPUs (AMD EPYC, Intel Xeon).", "r²SCAN bands of the doped cell in VASP (63 atoms): 1,256 s on 32 vCPUs (AMD EPYC).", "r²SCAN bands of the undoped cell in VASP (63 atoms): 956 s on 32 vCPUs (AMD EPYC).", "TASK bands of the doped cell in VASP (63 atoms): 1,830 s on 32 vCPUs (AMD EPYC).", "TASK bands of the undoped cell in VASP (63 atoms): 1,059 s on 32 vCPUs (AMD EPYC).", "LAK bands of the doped cell in VASP (63 atoms): 1,616 s on 32 vCPUs (AMD EPYC).", "LAK bands of the undoped cell in VASP (63 atoms): 660 s on 32 vCPUs (AMD EPYC).", "HSE06 bands of the doped cell in VASP (63 atoms): 13,585 s on 32 vCPUs (AMD EPYC).", "HSE06 bands of the undoped cell in VASP (63 atoms): 5,249 s on 32 vCPUs (AMD EPYC).", "r²SCAN stress of the doped cell in VASP (63 atoms): 1,915 s on 32 vCPUs (AMD EPYC).", "r²SCAN stress of the undoped cell in VASP (63 atoms): 613 s on 32 vCPUs (AMD EPYC)."]}